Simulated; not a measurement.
{"formula": "Al2GeSe", "space_group": "I-42d", "property": "surface energy and band edges", "of": {"face": "(1 0 1)", "terminations": ["half a plane of Se, with Al at 0.64 Å beneath it as cut", "half a plane of Se, with Al at 0.73 Å beneath it as cut"]}, "method": {"name": "r²SCAN on a slab, with HSE06 for the band edges that are marked so", "program": "dft", "known_error": "We haven't tested such a face's values against measurement."}, "notes": ["The surface stress is rough: in our test on one face of a metal, it went from 0.8 to 1.9 N/m with the mesh and the thickness.", "The cut leaves half of one plane on each side, and a face that ends in a whole plane can have very different values.", "The cut breaks 8.1 Al–Se (2.55 Å) and 2.7 Al–Ge (2.43 Å) bonds per nm², for the two new faces together.", "The slab's two sides differ, so its energy and stress are their means, and any pair of numbers is in the order of the terminations.", "The slab is bare and stoichiometric. A learned potential (PET-OMat) chose its cut and starting positions, from which r²SCAN relaxed it, with its middle held. A reconstruction may have been missed.", "The remaining notes are on the crystal's structure and ground state.", "The gap in r²SCAN is typically 20 to 30% too narrow, by our tests."], "caution": "Some of these results are doubtful; see the notes after them.", "values": {"mean_surface_energy_J_per_m2": 0.93, "ionisation_energy_eV": null, "electron_affinity_eV": null, "mean_tensile_surface_stress_averaged_over_directions_N_per_m": 0.5, "outer_atoms_move_out_from_slab_middle_A": [{"Se": 0.1}, {"Se": -0.07}]}, "structure": {"cell": {"a": 5.723, "c": 11.576}, "sites": [["Al", "8d", 0.2317, 0.25, 0.125], ["Ge", "4a", 0, 0, 0], ["Se", "4b", 0, 0, 0.5]], "relaxed_in": "r²SCAN", "starting_structure": "a calculated one from the Alexandria database", "slab": {"atoms": 64, "thickness_A": 20.5, "surface_cell": {"a": 5.72, "b": 12.91, "gamma": 90.0}}}, "ground_state": {"method": "r²SCAN", "program": "dft", "energy_above_hull_meV_per_atom": 13, "magnetic_order": "none"}, "notes_on_the_results": {"notes": ["Once relaxed, the slab seems to have an electric field inside, which tilts its levels from one face to the other. So its levels are unreliable, and aren't given as values.", "Relaxing moves Al atoms by up to 1.5 Å, so the values are of a face that has rearranged, and may no longer end as it was cut.", "The slab has no gap, because its faces have states of their own or charge passes between them. Moments or a larger reconstruction could open a gap and lower the energy.", "Another cut of this face gives 0.9 J/m², as the mean of its two sides.", "Another cut of this face gives 0.93 J/m²."]}, "run_times": {"this_property": ["The learned potential PET-OMat, first guess at the structure, which DFT may not use (8 atoms): 10 s on 4 vCPUs (AMD EPYC).", "The learned potential PET-OMat, screening and relaxations of candidate slabs, 3 runs (at most 128 atoms): from 77 s (1 face) to 5.5 min (13 faces) on 16 vCPUs (AMD EPYC), summing to 8.2 min.", "r²SCAN relaxation in a fixed cell, 11 runs (cell with vacuum): from 18 s (24 atoms, 9 k-points, 6 steps) to 2.6 min (64 atoms, 21 k-points, 6 steps) on 16 vCPUs (AMD EPYC), summing to 12 min.", "r²SCAN single point, 10 runs: from 12 s (8 atoms, 54 k-points) to 1.9 min (8 atoms, 1,040 k-points) on 4 vCPUs, summing to 6.8 min.", "r²SCAN single point, 18 runs: from 15 s (40 atoms, 9 k-points, cell with vacuum) to 3.9 min (64 atoms, 50 k-points, cell with vacuum) on 16 vCPUs (AMD EPYC), summing to 18 min.", "r²SCAN single point with band energies, 4 runs (cell with vacuum): from 42 s (40 atoms, 9 k-points, bands at 20 k-points) to 2.0 min (64 atoms, 15 k-points, bands at 18 k-points) on 16 vCPUs (AMD EPYC), summing to 4.9 min.", "r²SCAN single point with band energies (8 atoms, 75 k-points, bands at 1 k-point): 12 s on 4 vCPUs (Intel Xeon).", "HSE06 single point with band energies (8 atoms, 75 k-points, bands at 6 k-points): 26 s on 16 vCPUs (AMD EPYC).", "HSE06 single point, 5 runs (cell with vacuum): from 2.2 min (24 atoms, 4 k-points) to 72 min (48 atoms, 6 k-points) on 16 vCPUs (AMD EPYC), summing to 2.5 h.", "Together these used 52 vCPU-hours.", "These runs were for 6 cuts of its faces together."]}}